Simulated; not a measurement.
{"step": "CH3C(CH2)N* → CH3C(CH)N* + H*", "face": "θ-CuAl₂(101)", "about": "Part of a network of reactions for the thermal atomic layer deposition of CuAl2 on itself. The slab was cut from the crystal at rev-vdW-DF2's lattice (a = 6.044, c = 4.870 Å), and is 6.3 Å thick, with its lowest 42% of atoms held and Al and Cu outermost. In rev-vdW-DF2 its surface energy is 20% above that of the lowest face that was tried, (001), at chemical potentials midway between those of the film's equilibria with its two neighbouring solids. In rev-vdW-DF2's tests of this slab with Cl, CO and an adatom, a finer k-mesh than the energies' moved an energy of adsorption by up to 0.03 eV (2.5%), a wider cell (where the site was the same) by 0.01 eV (1.1%), and more held layers by 0.11 eV (10.4%), where the percentages are of those energies' mean size. By rev-vdW-DF2's static energies this ending would take up more Al even at the film's Al-poor limit, so a lone fragment here binds to a face that would probably be partly covered. The film is taken to be this form of the crystal, though it may grow in another, or be amorphous.", "method": "Plane-wave PAW DFT in our DFT code. rev-vdW-DF2 made the structures and vibrations, from starts that learned potentials proposed, and r²SCAN+rVV10, optB88-vdW and RPBE are single points on those structures. optB88-vdW is close kin to rev-vdW-DF2, so their agreement shows little, and RPBE has no dispersion, so it binds large fragments too weakly. A star marks what is adsorbed. Each fragment is alone in its cell on a clean face, where a film that grows is crowded and rough. Energies are electronic, with no zero-point energy unless they say so. The slab is Al48Cu24, with its lowest 30 atoms held, in a cell of 1.41 nm² by 22.5 Å, with a dipole correction. Its k-mesh is 2×2 shifted for structures and 3×3 shifted for energies, which are extrapolated from a Gaussian smearing of 0.2 eV. Each energy had a search for lower electronic states. rev-vdW-DF2's also tested for a magnet, and the other methods have spin only where it found one. Wavenumbers are with the slab held still, so by the reduced mass the stretch of a bond to one of its atoms is too low, by up to about half where that atom is much the lighter. Reactants and products are each at their lowest found, and apart, from runs that aren't among those timed here. Atoms count as bonded within 1.22 times the sum of their covalent radii plus 0.1 Å, and hollows of different stacking aren't told apart.", "search": "The learned potential PET-MAD began 18 scans and 40 guesses with the bonds half made, and refined the lowest, which it also tried at 24 other places. Another learned potential climbed from 32 copies of the lowest tops. DFT tried 4 of the lowest paths, and a lower one may exist. Moves between sites and conformers are taken to be faster than the step. One calculator jumped between all these structures, which is the likely cause of any warning on its trajectory's energy.", "known_errors": ["Against 15 barriers of small molecules on Ru, Rh, Ir and NiAl, derived from measurements (three are those of functionals that match molecular beams, one of them RPBE), the mean absolute error was 0.41 eV (46% of the mean size) in rev-vdW-DF2, 0.50 (55%) in r²SCAN+rVV10, 0.35 (39%) in optB88-vdW and 0.16 (18%) in RPBE. On average rev-vdW-DF2 put the 7 from the gas 0.56 eV (77%) too low, the 5 splittings on the surface 0.29 eV (31%) too low and the 3 recombinations 0.28 eV (22%) too high. In rev-vdW-DF2, 29 differences between them of over 0.2 eV (0.87 on average) were 58% off, and 86% had the right sign. So rev-vdW-DF2 missed our pass mark (0.2 eV and 25%, with differences under 50% off and 85% right in sign). RPBE met it. Trends between faces are barely tested. No measured case had a halogen, a precursor or a large ligand, or was on Mo or a silicide.", "A random 162 steps were searched again on PET-MAD alone, about three times as hard and from another seed. In rev-vdW-DF2 its top was over 0.1 eV lower (about 14% of a typical barrier) in 24, and that much higher in 11. Only 10 of the lower ones were converged saddles that lead to the products, and those were at most 0.5 eV lower.", "As a test of the program alone, VASP made r²SCAN+rVV10 single points on the same structures for 1099 steps of smaller fragments without spin. Its barriers differed from our DFT code's by a mean 0.004 eV (0.6% of their mean size), and by at most 0.03."], "outcome": "The top is a saddle that was converged on DFT's forces, with a negative curvature along its mode. DFT relaxations from its two sides gave the structures before and after it. Those could stop at 0.05 eV/Å, so either may be a shelf and no true minimum.", "top_above_the_reactants_eV": {"rev-vdW-DF2": 1.02, "r²SCAN+rVV10": 1.1, "optB88-vdW": 1.04, "RPBE": 1.33, "range": "0.31 eV, 28% of their mean size (0.08 eV without RPBE)"}, "reaction_energy_eV": {"rev-vdW-DF2": -0.11, "r²SCAN+rVV10": -0.16, "optB88-vdW": -0.14, "RPBE": 0.1, "range": "0.26 eV, 204% of their mean size (0.05 eV without RPBE)", "signs": "differ, but only by RPBE's"}, "rates": {"about": "By transition-state theory, at kT/h over the highest in free energy of the top and the two sides, with no tunnelling, diffusion or count of equivalent paths. Where two fragments meet, a constant is per site, and is to be multiplied by both coverages. The adsorbate's atoms vibrate harmonically on a rigid slab, with imaginary modes and those under 50 cm⁻¹ raised to that, which understates the entropy of what is loosely bound.", "°C": [200, 300, 400], "forward": {"rev-vdW-DF2_zero_point_change_to_the_top_eV": -0.16, "rev-vdW-DF2_prefactor_over_the_top_at_300_°C_per_s": "3.3e+12", "log10_rate_constant_per_s": {"rev-vdW-DF2": [3.3, 5.0, 6.1], "r²SCAN+rVV10": [2.5, 4.3, 5.6], "optB88-vdW": [3.2, 4.9, 6.0], "RPBE": [0.1, 2.3, 3.9], "range": [3.2, 2.7, 2.2], "range_without_RPBE": [0.8, 0.7, 0.5]}}, "backward": {"rev-vdW-DF2_zero_point_change_to_the_top_eV": -0.04, "rev-vdW-DF2_prefactor_over_the_top_at_300_°C_per_s": "4.8e+12", "log10_rate_constant_per_s": {"rev-vdW-DF2": [1.0, 3.1, 4.5], "r²SCAN+rVV10": [-0.3, 2.0, 3.6], "optB88-vdW": [0.5, 2.7, 4.2], "RPBE": [0.0, 2.3, 3.9], "range": [1.3, 1.1, 0.9], "range_without_RPBE": [1.3, 1.1, 0.9]}}}, "in_rev-vdW-DF2": {"apart": {"CH3C(CH2)N*": "C to 1 Al; N to 2 Al and 1 Cu", "CH3C(CH)N*": "C to 1 Al and 1 Cu; N to 3 Al", "H*": "H to 1 Al and 1 Cu"}, "along_the_path": {"before": {"eV_against_the_top_on_the_structures_mesh": -0.74, "parting_C1–H2_Å": 1.1, "bonded": "C to 1 Al; C to 1 Cu; N to 3 Al"}, "top": {"eV_against_the_top_on_the_structures_mesh": 0.0, "parting_C1–H2_Å": 1.51, "bonded": "C to 1 Al and 1 Cu; H to 1 Cu; C to 1 Cu; N to 3 Al"}, "after": {"eV_against_the_top_on_the_structures_mesh": -0.85, "parting_C1–H2_Å": 2.83, "bonded": "C to 1 Al and 1 Cu; H to 1 Al and 1 Cu; N to 3 Al"}}, "at_the_top": {"bonds_to_the_slab_Å": {"C1–Al(s)": [1.99], "C1–Cu(s)": [2.21], "H2–Cu(s)": [1.63], "C4–Cu(s)": [2.28], "N9–Al(s)": [1.95, 2.0, 2.01]}, "own_bonds_Å": {"C1–H3": 1.1, "C1–C4": 1.44, "C4–C5": 1.51, "C5–H6": 1.11, "C5–H7": 1.1, "C5–H8": 1.11, "C4–N9": 1.44}, "bader_charge_e": -2.55, "bader_charges_e": {"C1": -0.69, "H2": -0.23, "H3": 0.04, "C4": 0.23, "C5": 0.01, "H6": -0.01, "H7": 0.02, "H8": 0.02, "N9": -1.92}, "work_function_eV": {"clean": 4.6, "with_it": 4.2}, "d_band_centre_of_the_bonded_atoms_when_clean_eV": -3.3, "largest_move_of_a_slab_atom_Å": 0.83, "wavenumbers_cm-1": "1094i 113 184 225 242 320 347 426 521 551 570 627 791 967 985 1001 1053 1194 1263 1347 1412 1421 1491 2872 2916 2989 3016", "structure_Å": "C1 0.00 0.00 1.16; H2 1.43 -0.24 0.75; H3 0.34 0.11 2.20; C4 -0.97 -1.06 1.00; C5 -1.27 -1.92 2.20; H6 -1.59 -2.94 1.92; H7 -0.40 -2.00 2.87; H8 -2.11 -1.46 2.77; N9 -2.01 -1.05 0.00; Cu(s) 0.96 -1.52 -0.13; Al(s) -0.20 1.51 -0.12; Al(s) -1.13 -1.30 -1.77; Al(s) -3.27 0.41 -0.32; Al(s) -3.18 -2.68 -0.09"}}, "doubts": ["Some of these results are doubtful; see the notes after them."], "notes_on_the_results": {"doubts": ["CH3C(CH)N* moves an atom of the slab by 0.76 Å, so it doesn't simply lie on the face as that was cut.", "The top moves an atom of the slab by 0.83 Å, so it doesn't simply lie on the face as that was cut."]}, "run_times": ["a search for a fragment's poses with the learned potential PET-MAD (81 atoms): 500 s on 16 vCPUs (Intel Xeon).", "a search for a step's saddles with the learned potential PET-MAD (81 atoms): 1,644 s on 16 vCPUs (Intel Xeon).", "rev-vdW-DF2 search for a saddle and its ends in our DFT code, with the learned potential PET-MAD choosing the steps, 2 runs (81 atoms): 398 to 791 s each on 16 vCPUs (AMD EPYC, Intel Xeon).", "rev-vdW-DF2 relaxation of a slab in our DFT code (72 atoms): 53 s on 16 vCPUs (Intel Xeon).", "rev-vdW-DF2 single point on a slab in our DFT code, with a search for lower electronic states, 3 runs (72 to 81 atoms): 18 to 425 s each on 16 vCPUs (AMD EPYC, Intel Xeon).", "r²SCAN+rVV10 single point on a slab in our DFT code, with a search for lower electronic states, 2 runs (72 to 81 atoms): 152 to 258 s each on 16 vCPUs (Intel Xeon).", "optB88-vdW single point on a slab in our DFT code, with a search for lower electronic states, 2 runs (72 to 81 atoms): 28 to 154 s each on 16 vCPUs (AMD EPYC, Intel Xeon).", "RPBE single point on a slab in our DFT code, with a search for lower electronic states, 2 runs (72 to 81 atoms): 21 to 56 s each on 16 vCPUs (AMD EPYC, Intel Xeon).", "searches for saddles and their ends with a learned potential, and not DFT (81 atoms): 12 s on one shared H100.", "rev-vdW-DF2 force constants of an adsorbate by finite differences in our DFT code, 2 runs (81 atoms): 659 to 872 s each on 16 vCPUs (Intel Xeon)."]}